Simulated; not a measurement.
{"material": "amorphous Sm₀.₇B₀.₃O₁.₅ on GaN", "family": "amorphous insulators on GaN and silicon carbide", "design": {"channel": "GaN", "host": "Sm", "guest": "B", "share": 0.3, "nitrogen": 0}, "what": "one cell of amorphous Sm₀.₇B₀.₃O₁.₅", "formula": "Sm28B12O60", "method": "Quenched from the melt with the learned potential PET-MAD, which also gave the vibrations, and relaxed with its cell in r²SCAN (our DFT code). The gap with vibrations is from one snapshot, so its difference from the gap at rest is noisy. A gap is at Γ. It passes over one filled level for every 20 anions, and up to as many empty ones that are spread over fewer than ten atoms. The optical permittivity is from r²SCAN in VASP.", "check_against_measurements": {"summary": "Barriers for holes were compared with 18 photoemission values from three groups, mostly of simple oxides on GaN. A change of insulator within one group's values was 0.63 eV off, against 1.03 eV for predicting no change, but among the metal oxides alone it was hardly better than predicting no change. Barriers for electrons failed the same check (1.6 eV off, no better than no change), and oxynitrides, the interface's own dipole and the other properties are unchecked.", "properties": {"barrier for holes": {"bar": "missed, with an error in a change of 0.63 eV, where 0.5 was allowed and predicting no change gives 1.03", "least_change_taken_as_resolved": "0.65 eV"}}, "failed": {"barrier for electrons": "an error in a change of 1.63 eV, against a bar of 0.50 and 1.60 for predicting no change"}}, "known_limit": "Against 12 measured cases on GaN and SiC, ten of this method's conduction edges were within about 0.8 eV, as often high as low. MgO's was about 3 eV too low, and that of an oxide of Al and Ti 1.5 eV too high. So a change in the barrier for electrons between insulators was no better than predicting none. Where our DFT code holds a lanthanide's 4f shell in the core, it uses pslibrary's PAW files with an added f projector. That projector was set by agreement with VASP, so a repeat in VASP isn't wholly independent.", "caveats": ["The learned potential treated Sm as Y. DFT has Sm with its 4f shell in the core, so the edges leave out any 4f levels.", "By our own rule, a cell is partly crystallised if its cations' strongest Bragg peak is over half a perfect crystal's. Glassy ones have 0.15 to 0.4 of it, and some lie between.", "The hybrid's gaps of these glasses can miss those of real films by about 2 eV either way. Silica's is 9.9 eV against a measured 8.9 (Afanas'ev and Stesmans, 2000), and MgO's barriers on GaN are 2.3 eV for holes and 0.1 for electrons, against a measured 1.2 and 2.8 (Supardan and colleagues, 2019)."], "quench_ps": 14.1, "partly_crystallised": false, "density_g_cm3": 6.009, "optical_permittivity_zz": 3.438, "gap_ev": {"r2scan": 4.44, "hse06": 5.463, "dielectric_dependent_pbe0": 6.573, "dielectric_dependent_pbe0_with_vibrations": 6.362}, "cations": {"B": {"anions_around": 3.0, "median_bond_angstrom": 1.381}, "Sm": {"anions_around": 6.464, "median_bond_angstrom": 2.367}}, "largest_force_left_ev_angstrom": 0.03, "structure_from_learned_potential": {"lattice_angstrom": [[11.023, 0.0, 0.0], [0.0, 11.023, 0.0], [0.0, 0.0, 11.023]], "sites_fractional": [["O", 0.186, 0.6549, 0.0544], ["B", 0.5293, 0.8326, 0.8913], ["Sm", 0.1005, 0.3131, 0.9146], ["O", 0.5675, 0.7382, 0.9684], ["B", 0.7157, 0.7318, 0.6649], ["O", 0.2113, 0.9732, 0.3062], ["Sm", 0.097, 0.9713, 0.4697], ["B", 0.1799, 0.9633, 0.9772], ["O", 0.2273, 0.6712, 0.7625], ["Sm", 0.4711, 0.0262, 0.0802], ["Sm", 0.3082, 0.1694, 0.6888], ["O", 0.8411, 0.1272, 0.2985], ["O", 0.7603, 0.6949, 0.7783], ["O", 0.698, 0.4266, 0.7546], ["O", 0.5169, 0.6538, 0.3503], ["Sm", 0.3576, 0.6672, 0.9592], ["O", 0.4063, 0.1204, 0.2362], ["O", 0.8566, 0.0302, 0.0168], ["Sm", 0.654, 0.5668, 0.896], ["O", 0.9723, 0.1386, 0.4701], ["O", 0.5461, 0.2044, 0.7573], ["Sm", 0.7923, 0.8994, 0.8601], ["O", 0.779, 0.0791, 0.7609], ["O", 0.567, 0.1337, 0.4932], ["O", 0.6891, 0.8536, 0.6599], ["O", 0.7025, 0.6463, 0.5769], ["O", 0.0339, 0.9858, 0.6775], ["O", 0.3843, 0.343, 0.5882], ["O", 0.1803, 0.8081, 0.5282], ["Sm", 0.2203, 0.8017, 0.2057], ["Sm", 0.1381, 0.3015, 0.4757], ["Sm", 0.3396, 0.8084, 0.6415], ["O", 0.844, 0.2436, 0.032], ["O", 0.4002, 0.9968, 0.6394], ["O", 0.8134, 0.7849, 0.0585], ["O", 0.2402, 0.1258, 0.498], ["Sm", 0.8898, 0.4957, 0.7367], ["O", 0.4296, 0.8083, 0.8242], ["Sm", 0.5948, 0.0313, 0.6674], ["Sm", 0.5802, 0.3434, 0.6187], ["O", 0.6223, 0.9488, 0.1831], ["O", 0.9842, 0.8464, 0.8386], ["O", 0.5777, 0.4162, 0.4305], ["Sm", 0.208, 0.4802, 0.1634], ["B", 0.4613, 0.7157, 0.4453], ["O", 0.2045, 0.4884, 0.5349], ["Sm", 0.7103, 0.5783, 0.3957], ["Sm", 0.9392, 0.17, 0.6657], ["B", 0.8173, 0.6787, 0.1274], ["O", 0.1624, 0.9734, 0.8492], ["Sm", 0.0953, 0.6396, 0.4757], ["Sm", 0.7249, 0.2476, 0.863], ["O", 0.6712, 0.3259, 0.1926], ["Sm", 0.8572, 0.4329, 0.1113], ["O", 0.2924, 0.3147, 0.8306], ["O", 0.7783, 0.2841, 0.5451], ["Sm", 0.3785, 0.4776, 0.414], ["Sm", 0.5757, 0.7591, 0.182], ["O", 0.2579, 0.3532, 0.3204], ["O", 0.7594, 0.7811, 0.3143], ["O", 0.9566, 0.865, 0.3453], ["O", 0.9283, 0.6352, 0.1597], ["Sm", 0.8171, 0.9503, 0.1981], ["B", 0.0588, 0.9316, 0.787], ["O", 0.117, 0.8821, 0.0458], ["O", 0.4168, 0.6456, 0.541], ["B", 0.8762, 0.7695, 0.3622], ["O", 0.3963, 0.8174, 0.12], ["Sm", 0.6765, 0.2404, 0.3652], ["B", 0.9168, 0.1413, 0.0267], ["Sm", 0.2983, 0.4716, 0.7124], ["B", 0.1148, 0.616, 0.7486], ["B", 0.9492, 0.1645, 0.3483], ["Sm", 0.4206, 0.3585, 0.9725], ["O", 0.716, 0.6059, 0.151], ["O", 0.8248, 0.4019, 0.3707], ["O", 0.2726, 0.0336, 0.0243], ["O", 0.0433, 0.4317, 0.0654], ["B", 0.8563, 0.3661, 0.4862], ["O", 0.5859, 0.9428, 0.8938], ["O", 0.6424, 0.3933, 0.9959], ["Sm", 0.0105, 0.6864, 0.9805], ["O", 0.1236, 0.2458, 0.6795], ["O", 0.9041, 0.6632, 0.4176], ["O", 0.9569, 0.4051, 0.5458], ["O", 0.0998, 0.5105, 0.8177], ["B", 0.6285, 0.3025, 0.0833], ["O", 0.2537, 0.3049, 0.0636], ["O", 0.3946, 0.5179, 0.0865], ["O", 0.024, 0.6464, 0.6733], ["O", 0.0402, 0.1508, 0.0253], ["Sm", 0.2085, 0.1578, 0.1858], ["O", 0.22, 0.6259, 0.3141], ["O", 0.8559, 0.5424, 0.9353], ["Sm", 0.3972, 0.0368, 0.4132], ["O", 0.4417, 0.8371, 0.4442], ["O", 0.9133, 0.3073, 0.8054], ["O", 0.0411, 0.2234, 0.2919], ["O", 0.5647, 0.2053, 0.037], ["O", 0.4498, 0.5201, 0.8399]]}, "structure_after_r2scan": {"lattice_angstrom": [[11.437, -0.492, -0.276], [-0.492, 10.93, -0.022], [-0.276, -0.022, 11.744]], "sites_fractional": [["O", 0.1957, 0.6625, 0.0537], ["B", 0.5358, 0.8365, 0.8846], ["Sm", 0.0685, 0.3401, 0.9384], ["O", 0.5567, 0.7417, 0.9608], ["B", 0.725, 0.7276, 0.6785], ["O", 0.2335, 0.9897, 0.3053], ["Sm", 0.0954, 0.9661, 0.4407], ["B", 0.185, 0.9658, 0.998], ["O", 0.2333, 0.6526, 0.7544], ["Sm", 0.4752, 0.0252, 0.1269], ["Sm", 0.2464, 0.126, 0.7118], ["O", 0.8219, 0.1208, 0.315], ["O", 0.7596, 0.696, 0.791], ["O", 0.6896, 0.4268, 0.7653], ["O", 0.5193, 0.6681, 0.3591], ["Sm", 0.3533, 0.67, 0.9434], ["O", 0.4828, 0.1295, 0.2874], ["O", 0.8492, 0.044, 0.0147], ["Sm", 0.6478, 0.5648, 0.9078], ["O", 0.9605, 0.1216, 0.4759], ["O", 0.5622, 0.196, 0.7654], ["Sm", 0.8019, 0.9041, 0.8604], ["O", 0.786, 0.084, 0.7589], ["O", 0.5791, 0.1416, 0.5233], ["O", 0.6939, 0.8432, 0.6651], ["O", 0.7343, 0.6366, 0.599], ["O", 0.055, 0.019, 0.7191], ["O", 0.3925, 0.3498, 0.5866], ["O", 0.1731, 0.8098, 0.5218], ["Sm", 0.23, 0.8092, 0.2027], ["Sm", 0.1376, 0.2922, 0.462], ["Sm", 0.3354, 0.7939, 0.6315], ["O", 0.8781, 0.261, 0.0164], ["O", 0.3838, 0.997, 0.6425], ["O", 0.8189, 0.789, 0.0426], ["O", 0.2251, 0.1161, 0.5127], ["Sm", 0.8724, 0.5195, 0.7437], ["O", 0.4384, 0.8165, 0.8122], ["Sm", 0.5839, 0.0174, 0.6867], ["Sm", 0.5813, 0.3298, 0.6187], ["O", 0.6278, 0.9238, 0.1696], ["O", 0.9943, 0.8463, 0.8398], ["O", 0.5761, 0.4123, 0.4302], ["Sm", 0.2229, 0.4944, 0.1678], ["B", 0.4686, 0.7285, 0.4474], ["O", 0.2198, 0.485, 0.52], ["Sm", 0.7077, 0.5882, 0.416], ["Sm", 0.932, 0.1822, 0.6576], ["B", 0.8112, 0.6836, 0.1071], ["O", 0.1755, 0.9762, 0.8766], ["Sm", 0.0919, 0.619, 0.461], ["Sm", 0.7331, 0.2528, 0.8627], ["O", 0.6836, 0.278, 0.1718], ["Sm", 0.8435, 0.4359, 0.1247], ["O", 0.2681, 0.289, 0.8358], ["O", 0.807, 0.3299, 0.5294], ["Sm", 0.3882, 0.4731, 0.4235], ["Sm", 0.561, 0.7262, 0.1704], ["O", 0.2581, 0.3384, 0.3107], ["O", 0.7608, 0.7643, 0.2968], ["O", 0.9546, 0.8646, 0.3131], ["O", 0.9127, 0.6445, 0.1549], ["Sm", 0.8159, 0.952, 0.1876], ["B", 0.0694, 0.9421, 0.8108], ["O", 0.1115, 0.8862, 0.0549], ["O", 0.436, 0.6537, 0.5379], ["B", 0.8767, 0.7661, 0.3406], ["O", 0.3979, 0.8184, 0.12], ["Sm", 0.6569, 0.2353, 0.3596], ["B", 0.9237, 0.1484, 0.0255], ["Sm", 0.2815, 0.4403, 0.7035], ["B", 0.1155, 0.61, 0.7493], ["B", 0.9332, 0.1354, 0.3606], ["Sm", 0.4043, 0.3525, 0.9712], ["O", 0.7082, 0.6056, 0.1115], ["O", 0.8027, 0.4206, 0.3435], ["O", 0.2757, 0.0359, 0.0542], ["O", 0.0394, 0.4535, 0.0892], ["B", 0.8671, 0.3881, 0.4413], ["O", 0.6077, 0.9415, 0.8835], ["O", 0.6434, 0.3796, 0.0009], ["Sm", 0.0126, 0.6837, 0.9893], ["O", 0.1227, 0.2765, 0.6552], ["O", 0.9043, 0.6765, 0.4143], ["O", 0.9853, 0.415, 0.4473], ["O", 0.0745, 0.5467, 0.8443], ["B", 0.6167, 0.2849, 0.0765], ["O", 0.2382, 0.3212, 0.0628], ["O", 0.4101, 0.5382, 0.0865], ["O", 0.0429, 0.6119, 0.6555], ["O", 0.0432, 0.1496, 0.0351], ["Sm", 0.1898, 0.1644, 0.1837], ["O", 0.2185, 0.6365, 0.3116], ["O", 0.8507, 0.5336, 0.9386], ["Sm", 0.3952, 0.0502, 0.443], ["O", 0.4433, 0.8477, 0.4485], ["O", 0.9129, 0.3241, 0.7899], ["O", 0.0324, 0.1546, 0.2982], ["O", 0.5248, 0.2042, 0.0384], ["O", 0.4322, 0.5103, 0.8459]]}, "run_times": ["r²SCAN and HSE06 on the channel's crystal in our DFT code (4 atoms): 11 s on 16 vCPUs (Intel Xeon).", "melt, quench and vibrations of the glass with PET-MAD, 6 runs (100 atoms): 1,105 to 3,260 s each on 4 vCPUs (AMD EPYC, Intel Xeon).", "r²SCAN relaxation of the glass in our DFT code, 6 runs (100 atoms): 294 to 645 s each on 16 vCPUs (AMD EPYC, Intel Xeon).", "levels of the glass in our DFT code, once with HSE06 and twice with dielectric-dependent PBE0, 6 runs (100 atoms): 169 to 279 s each on 16 vCPUs (AMD EPYC, Intel Xeon).", "melt and quench of the insulator on the channel with PET-MAD, 10 runs (287 atoms): 917 to 2,361 s each on 16 vCPUs (AMD EPYC, Intel Xeon).", "r²SCAN relaxation of the stack in our DFT code, 10 runs (377 atoms): 479 to 1,450 s each on 16 vCPUs (AMD EPYC, Intel Xeon)."]}